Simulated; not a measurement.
{"formula": "ZrI5", "space_group": "P-1", "property": "orbital make-up of the electronic states", "method": {"name": "r²SCAN+rVV10, with Löwdin's projections of the states", "program": "our DFT code", "known_error": "In our tests on 61 crystals, our DFT code and VASP agreed within 0.05 eV on a centre and 1 point on a share nine times in ten, but another choice of orbitals often changes a share by 10 to 60% of itself, and typically moves a centre by 0.1 eV, or by 0.3 for an early metal's d and 0.7 for a metal's p."}, "notes": ["Our DFT code projects the states on free atoms' orbitals, made orthogonal by Löwdin's method, and our own script averages over energy, so counts and shares are approximate.", "A shell's centre is the mean energy of the middle 80% of its filled states, over all its element's atoms, and its marks are the means around their 10% and 90% points. Its count includes its share of the bonds, so a formally empty shell has one too.", "Energies are from the valence-band top, and states are counted down to −17 eV. A shell may have gaps between its marks, so its centre is a mean and needn't be a level. Weight in a distant band can pull a mark far out, and the centre too.", "The shares of the highest filled and the lowest empty state are means over any states that are degenerate with them. Those within 0.3 eV can differ, since a flatter band nearby can outweigh that state.", "The rest of the states lies in shells that aren't named, such as most elements' outer s, or in no orbital, as between the atoms. Most metals' empty p shells aren't projected on, so their neighbours' counts and shares take in part of that weight.", "These states are calculated without spin–orbit coupling, which would split I 5p.", "The remaining notes are on the crystal's structure and ground state.", "With spin–orbit coupling a gap in r²SCAN+rVV10 is usually too narrow, so it needn't be nearer the real one than the gap without."], "caution": "The crystal's structure or ground state is in some doubt; see the notes after the results.", "structure": {"cell": {"a": 8.302, "b": 7.515, "c": 9.571, "alpha": 76.9, "beta": 66.19, "gamma": 71.93}, "sites": [["Zr", "2i", 0.1092, 0.1477, 0.2744], ["I", "2i", 0.0628, 0.1887, 0.5784], ["I", "2i", 0.1728, 0.0426, 0.9589], ["I", "2i", 0.2332, 0.6447, 0.7096], ["I", "2i", 0.2859, 0.4239, 0.1413], ["I", "2i", 0.435, 0.8541, 0.245]], "relaxed_in": "r²SCAN+rVV10", "starting_structure": "a calculated one from the Alexandria database"}, "values": {"filled_shells": {"Zr 4d": {"electrons_per_atom": 2.7, "centre_eV": null, "lower_mark_eV": null, "upper_mark_eV": -1.0}, "I 5p": {"electrons_per_atom": 5.2, "centre_eV": -1.77, "lower_mark_eV": -3.5, "upper_mark_eV": -0.4}}, "shares_within_0.3_eV_of_the_valence_band_top_percent": {"I 5p": 97, "Zr 4d": 2, "the rest": 1}, "shares_within_0.3_eV_of_the_conduction_band_bottom_percent": {"I 5p": 78, "Zr 4d": 18, "the rest": 4}, "shares_of_the_highest_filled_state_percent": {"I 5p": 97, "Zr 4d": 2, "the rest": 1}, "shares_of_the_lowest_empty_state_percent": {"I 5p": 77, "Zr 4d": 19, "the rest": 4}}, "ground_state": {"method": "r²SCAN+rVV10", "program": "our DFT code", "energy_above_hull_meV_per_atom": 64, "magnetic_order": "none"}, "notes_on_the_results": {"notes": ["Part of Zr 4d lies far down, among the s bands, which pull its lower mark down to −7.4 eV, and can pull its centre too, which comes out at −2.36 eV, so neither is given as a value.", "The remaining notes are on the crystal's structure and ground state.", "At its size, the gap in r²SCAN+rVV10 is typically 20 to 40% too narrow, by our tests, and can be under half the real one."]}, "run_times": {"this_property": ["Our DFT code, r²SCAN+rVV10 single point with density of states (12 atoms, 48 k-points, 448-point k-mesh for the density of states): 2.0 min on 16 vCPUs (Intel Xeon)."]}}